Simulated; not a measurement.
{"formula": "HgIn2Te4", "space_group": "I-42m", "property": "the electronic and static permittivities, Born charges and optical vibrations at Γ", "method": {"name": "the dielectric response, starting from the crystal as relaxed in HSEsol", "program": "our DFT code", "as_run": ["Our DFT code calculated the response to a field and the vibrations at Γ by perturbation theory in HSEsol, for the relaxed crystal. The force constants come from a coarser k-mesh than usual, and are corrected by the change that r²SCAN shows between the two."], "in_general": "Perturbation theory gives the electronic permittivity and, except in most magnets, the Born charges. Where it can't take the ground state's functional, another stands in. Harmonic vibrations give the ions' part. Against measurements, r²SCAN's electronic permittivity was typically 5% off (HSE06's 2%), at worst 31% high or 66% low, and the top frequency 3%. Across 120 crystals, r²SCAN's static permittivity was typically 4% off below 20, and 21% above. Our DFT code gives the electrons' response and force constants. A repeat uses VASP. Our own scripts take slopes where runs give only forces or Berry phases, impose symmetry and sum rules, find the modes, and apply Gonze and Lee's formulas.", "caveats": ["Two orderings of Hg and In have been reported. This is the one in I-42m, and the one in I-4 is calculated apart."]}, "notes": ["Our DFT code calculated the response to a field and the vibrations at Γ by perturbation theory in HSEsol, for the relaxed crystal. The force constants come from a coarser k-mesh than usual, and are corrected by the change that r²SCAN shows between the two."], "caution": "Some of these results are doubtful; see the notes after them.", "structure": {"cell": {"a": 6.17, "c": 12.587}, "sites": [["Hg", "2a", 0, 0, 0], ["In", "4d", 0, 0.5, 0.25], ["Te", "8i", 0.2782, 0.2782, 0.1133]], "relaxed_in": "HSEsol", "starting_structure": "a guess, made by ordering Hg and In as in a defect stannite, in the cell of an entry of the Crystallography Open Database"}, "values": {"electronic_permittivity": null, "static_permittivity": null, "refractive_index": null, "birefringence": null, "lowest_optical_vibration_at_Γ_in_cm⁻¹": null, "highest_vibration_at_Γ_without_the_longitudinal_shift_in_cm⁻¹": null, "highest_vibration_at_Γ_with_the_longitudinal_shift_in_cm⁻¹": null}, "notes_on_the_results": {"notes": ["This tool's values are printed only as calculated, and are too unsure to count as results. The response to a field didn't converge with the k-points of our usual mesh, and no finer one was run.", "Electronic permittivity ε∞, with the ions held: 8.52 in the plane of a and b and 8.51 along c, with a mean of 8.52. Well below the gap and above the vibrations, the mean gives a refractive index of 2.918, and the birefringence is 0.003, with the lower index for a field along c.", "Born charges in e, as means over directions: Hg +2.59, In +2.78, Te −2.04 (principal values −2.66, −2.36 and −1.10).", "Static permittivity, with the ions free and the cell held: 11.9 in the plane of a and b and 13.5 along c, with a mean of 12.4. Of the 3.89 that the ions add to the mean, 1.05 comes from the vibration at 161 cm⁻¹ (kinetic energy 53% Te and 47% In), 1.02 from that at 50 cm⁻¹ (63% Hg and 33% Te) and 0.94 from that at 123 cm⁻¹ (57% Te and 35% Hg). The polar vibrations' mean frequency, weighted by what each adds and taken over inverse squares, is 83 cm⁻¹.", "Optical vibrations at Γ, without the longitudinal shift, in cm⁻¹: 40* (×2), 50*, 57, 64* (×2), 99, 122*, 123* (×2), 132, 133, 161* (×2), 161* (×2), 178, 183*. Those marked * are infrared-active. The lowest one's kinetic energy is 39% Hg, 37% Te and 25% In, and the highest one's 72% In and 27% Te. With the field that a long polar wave brings, the highest frequency in any direction is 197 cm⁻¹."], "on_the_method": {"caveats": ["This tool's values are printed only as calculated, and are too unsure to count as results."]}}, "run_times": {"this_calculation": ["Our DFT code, HSEsol DFPT Γ-point phonons with their ground state (7 atoms, 32 k-points): 24 min on 16 vCPUs (Intel Xeon).", "Our DFT code, r²SCAN DFPT Γ-point phonons with their ground state (7 atoms, 32 k-points): 3.7 min on 4 vCPUs (AMD EPYC).", "Our DFT code, r²SCAN DFPT Γ-point phonons with their ground state (7 atoms, 5×5×5 k-mesh): 5.7 min on 16 vCPUs (Intel Xeon).", "Our DFT code, HSEsol single point (7 atoms, 32 k-points): 21 s on 16 vCPUs (AMD EPYC).", "Our DFT code, HSEsol DFPT permittivity and Born charges with their ground state (7 atoms, 32 k-points): 10 min on 16 vCPUs (AMD EPYC).", "Our DFT code, r²SCAN DFPT permittivity and Born charges with their ground state (7 atoms, 32 k-points): 77 s on 4 vCPUs (AMD EPYC).", "Our DFT code, r²SCAN DFPT permittivity and Born charges with their ground state (7 atoms, 5×5×5 k-mesh, 10×10×10 non-uniform k-mesh for the field's response in a reduced basis): 5.0 min on 16 vCPUs (Intel Xeon).", "Together these used 12 vCPU-hours."]}}